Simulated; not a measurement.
{"formula": "LaCr2AmO6", "space_group": "Pmc2_1", "property": "magnetic ground state among collinear orders", "method": {"name": "r²SCAN+U (U = 1 eV on Cr)", "program": "dft", "known_error": "On oxides and halides with a U in our tests, it told rightly whether a magnet has a net moment or is an antiferromagnet in 158 of 184, missed measured ordered moments by 0.3 μB on average, and gave an order to 10 of 11 that really have none."}, "notes": ["The moments are spins alone, and a site's is that within a sphere whose radius is about 0.4 of its atom's shortest bond.", "The values with spin–orbit coupling rest on a further run, with no atom moved and the spins started along c. All the others leave it out.", "Nearly all the compounds of Am from which the hull is built are copies of like elements' compounds, so a missing competing phase is likelier than usual.", "A partly filled 5f shell has several states in r²SCAN, and a calculation can end in one that is up to 0.1 eV per atom above the lowest, with another gap and another ranking of the magnetic orders. In our tests against measurement, r²SCAN bound trivalent americium too weakly, by about 0.8 eV for each Am atom, and tetravalent by 0.4. So it can make americium divalent where it really isn't.", "The moments on americium are the spins alone, without the orbital moment. In trivalent americium, the usual kind, the orbital moment cancels the spin, so americium may really have no moment.", "The fillings of the 5f orbitals in these states weren't compared, so some of the difference between them may not be a coupling of the spins.", "r²SCAN puts the filled 5f levels of americium too high and the empty ones too low, so the real gap may be much wider than r²SCAN's, as it was by 1.5 to 2 eV in our tests of three dioxides.", "With spin–orbit coupling a gap in r²SCAN+U is usually too narrow, so it needn't be nearer the real one than the gap without."], "caution": "Some of these results are doubtful; see the notes after them.", "structure": {"cell": {"a": 7.773, "b": 5.455, "c": 5.485}, "sites": [["La", "2a", 0, 0.2449, 0], ["Cr", "4c", 0.253, 0.2497, 0.4668], ["Am", "2b", 0.5, 0.2527, 0.9319], ["O", "2a", 0, 0.3131, 0.4565], ["O", "2b", 0.5, 0.1768, 0.4836], ["O", "4c", 0.2196, 0.0447, 0.7612], ["O", "4c", 0.2887, 0.455, 0.1717]], "relaxed_in": "r²SCAN+U (U = 1 eV on Cr)", "starting_structure": "a guess, made by putting other elements into another crystal's structure, with its cell estimated from like compounds, by learned potentials and a fit to DFT's volumes"}, "values": {"magnetic_order": "ferrimagnetic", "kind_of_order_is_decided_in_this_method": true, "net_moment_μB_per_formula_unit": 6.0, "magnetisation_T": 0.6, "site_moments_μB": {"Cr": [2.36, -2.36], "Am": 5.47}, "with_spin_orbit": {"sizes_of_spin_moments_μB": {"Cr": 2.35, "Am": 5.27}, "net_spin_moment_μB_per_formula_unit": 5.83}, "without_it_on_the_same_k_points": {"sizes_of_spin_moments_μB": {"Cr": 2.36, "Am": 5.47}, "net_spin_moment_μB_per_formula_unit": 6.0}, "list_of_orders": [{"order": "the ground state's order (spins opposed in half of the Am–Cr pairs at 3.21 Å, half at 3.34 Å, all of the Cr–Cr pairs at 3.85 Å, none of the Am–Am pairs at 3.86 Å, all of the Cr–Cr pairs at 3.88 Å and all at 3.94 Å)", "energy_meV_per_magnetic_atom": -45}, {"order": "spins opposed in half of the Am–Cr pairs at 3.21 Å, half at 3.34 Å, all of the Cr–Cr pairs at 3.85 Å, all of the Am–Am pairs at 3.86 Å, all of the Cr–Cr pairs at 3.88 Å and all at 3.94 Å", "energy_meV_per_magnetic_atom": -44}, {"order": "spins opposed in all of the Am–Cr pairs at 3.21 Å, none at 3.34 Å, none of the Cr–Cr pairs at 3.85 Å, all of the Am–Am pairs at 3.86 Å, all of the Cr–Cr pairs at 3.88 Å and all at 3.94 Å", "energy_meV_per_magnetic_atom": -39}, {"order": "Am opposed to Cr (spins opposed in all of the Am–Cr pairs at 3.21 Å, all at 3.34 Å, none of the Cr–Cr pairs at 3.85 Å, none of the Am–Am pairs at 3.86 Å, none of the Cr–Cr pairs at 3.88 Å and none at 3.94 Å)", "energy_meV_per_magnetic_atom": -19.0}, {"order": "parallel spins", "energy_meV_per_magnetic_atom": 0}]}, "ground_state": {"method": "r²SCAN+U", "program": "dft", "energy_above_hull_meV_per_atom": 5}, "notes_on_the_results": {"notes": ["By their coarse meshes of k-points, the list's energies can be several meV off.", "Spins are opposed in half of the Am–Cr pairs at 3.19 Å and in half at 3.33 Å. The pairs that O bridges at over 140° are Cr–O–Cr at 3.84 to 3.93 Å (154 to 160°), all opposed; and Am–O–Am at 5.46 Å (168°) and 5.48 Å (163°), all parallel.", "This is the lowest state found from 27 collinear starts. The list's distances and energies, per Cr or Am atom, are from rougher runs with fewer k-points, on the structure relaxed from parallel spins. With the two compared states relaxed and with the full k-points, this state lies 46 meV per Cr or Am atom below parallel spins. The list leaves out further states, from −38 up."]}}